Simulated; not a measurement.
{"formula": "Na3AlSe3", "space_group": "P2_1/c", "property": "spin–orbit splittings at the band edges", "method": {"name": "r²SCAN with spin–orbit coupling", "program": "dft", "known_error": "In our tests on 11 semiconductors with no atom heavier than tellurium, r²SCAN's split-off energies were typically 5% under the measured ones (in Carrier and Wei, arXiv:cond-mat/0403409), while its gaps are usually too narrow, and its spin splittings have had only one test against measurement (Sakano et al., arXiv:1205.3005)."}, "notes": ["The bands, and so the gap, were made self-consistent with spin–orbit coupling, with no atom moved.", "The crystal has an inversion, which with time reversal keeps every level twofold, so no band's spins are split.", "Coordinates of k are in the reciprocal axes of the conventional cell.", "The remaining notes are on the crystal's structure and ground state.", "The gap in r²SCAN+rVV10 is typically 20 to 30% too narrow, by our tests."], "structure": {"cell": {"a": 7.42, "b": 7.12, "c": 14.982, "beta": 119.03}, "sites": [["Na", "4e", 0.0611, 0.0267, 0.2843], ["Na", "4e", 0.2735, 0.5068, 0.6108], ["Na", "4e", 0.3102, 0.0071, 0.5985], ["Al", "4e", 0.3357, 0.6392, 0.4185], ["Se", "4e", 0.0469, 0.7457, 0.9255], ["Se", "4e", 0.3442, 0.7364, 0.2711], ["Se", "4e", 0.3489, 0.2037, 0.9283]], "relaxed_in": "r²SCAN+rVV10", "starting_structure": "a measured one from the Crystallography Open Database"}, "values": {"r²SCAN_gap_without_the_coupling_eV": 3.19, "r²SCAN_gap_with_the_coupling_eV": 3.17, "valence_top_at": "near k = (0.37, 0, −0.25)", "conduction_bottom_at": "Γ", "valence_spin_splitting_meV": 0, "valence_spin_splitting_coefficient_α_eV_Å": 0, "conduction_spin_splitting_meV": 0, "conduction_spin_splitting_coefficient_α_eV_Å": 0}, "ground_state": {"method": "r²SCAN+rVV10", "program": "dft", "energy_above_hull_meV_per_atom": 0, "magnetic_order": "none"}, "notes_on_the_results": {"notes": ["Without the coupling, neither edge is a threefold level that lies clear of the other bands, so no split-off energy is given."]}, "run_times": {"this_property": ["r²SCAN single point (28 atoms, 18 k-points): 17 s on 4 vCPUs (AMD EPYC).", "r²SCAN single point (28 atoms, 60 k-points): 10 s on 16 vCPUs (AMD EPYC).", "r²SCAN single point with band energies, 2 runs (28 atoms, 18 k-points): 13 s (bands at 16 k-points) and 19 s (bands at 43 k-points) on 16 vCPUs (AMD EPYC).", "r²SCAN+SOC single point with band energies (28 atoms, 18 k-points, with a search for the band edges over many further k-points): 53 s on 16 vCPUs (Intel Xeon).", "Together these used 26 vCPU-minutes."]}}